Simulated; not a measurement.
{"formula": "LaCuSb2", "space_group": "P4/nmm", "property": "Raman spectrum", "method": {"name": "harmonic modes at Γ, from force constants by displacements in r²SCAN+rVV10", "program": "The DFT code, with our own scripts for the modes and their symmetries", "known_error": "In our tests on 8 metals, half of 23 measured Raman lines were met within 2.1%, but three were 13 to 15% off."}, "notes": ["Only a few kinds of bond are examined in naming a mode's motion, so it may also stretch others.", "The lines' areas aren't calculated.", "The k-points can move a metal's low modes far: in our tests a denser mesh raised one by half in one metal, and made a large imaginary one real in another.", "The values leave out spin–orbit coupling."], "caution": "Some of these results are doubtful; see the notes after them.", "structure": {"origin_choice": 2, "cell": {"a": 4.361, "c": 10.405}, "sites": [["La", "2c", 0.25, 0.25, 0.2496], ["Cu", "2a", 0.75, 0.25, 0], ["Sb", "2b", 0.75, 0.25, 0.5], ["Sb", "2c", 0.25, 0.25, 0.8554]], "relaxed_in": "r²SCAN+rVV10", "starting_structure": "a calculated one from the Materials Project"}, "values": {"lines_allowed_by_symmetry": 8, "strongest_line_cm-1": null, "strongest_line_percent_of_area": null, "strongest_line_efficiency_1e-9_per_cm_per_sr": null, "total_efficiency_1e-9_per_cm_per_sr": null, "lines": [{"frequency_cm-1": 32, "symmetry": "Eg", "kinetic_energy_and_motion": "Sb 42%, Cu 41%, La 17%"}, {"frequency_cm-1": 88, "symmetry": "Eg", "kinetic_energy_and_motion": "Sb 59%, La 27%"}, {"frequency_cm-1": 107, "symmetry": "Eg", "kinetic_energy_and_motion": "La 45%, Sb 41%"}, {"frequency_cm-1": 109, "symmetry": "B1g", "kinetic_energy_and_motion": "Sb 98%"}, {"frequency_cm-1": 110, "symmetry": "A1g", "kinetic_energy_and_motion": "La 86%"}, {"frequency_cm-1": 130, "symmetry": "A1g", "kinetic_energy_and_motion": "Sb 86%"}, {"frequency_cm-1": 132, "symmetry": "B1g", "kinetic_energy_and_motion": "Cu 98%; stretches Cu–Sb"}, {"frequency_cm-1": 174, "symmetry": "Eg", "kinetic_energy_and_motion": "Sb 58%, Cu 31%; stretches Cu–Sb"}], "optical_modes_by_where_symmetry_allows_them": {"Raman": "2A1g + 2B1g + 4Eg", "infrared": "3A2u + 3Eu"}}, "ground_state": {"method": "r²SCAN+rVV10", "program": "dft", "energy_above_hull_meV_per_atom": 0, "magnetic_order": "none"}, "notes_on_the_results": {"notes": ["In r²SCAN+rVV10 the crystal has no gap, so any laser would be in resonance.", "A separate calculation of its harmonic spectrum, by frozen waves, found no imaginary mode at its own wavevectors."]}, "run_times": {"this_property": ["r²SCAN+rVV10 finite-difference Γ-point phonons with their ground state (8 atoms, 432 k-points): 3.4 min on 16 vCPUs (AMD EPYC)."]}}